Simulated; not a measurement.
{"formula": "IrPTe", "space_group": "P2_1/c", "property": "effective masses", "method": {"name": "r²SCAN without spin–orbit coupling or phonons, as the bare bands' conductivity masses, averaged over each edge's carriers at 300 K", "program": "The DFT code and BoltzTraP2 26.3.1", "known_error": "In our tests against HSE06 with spin–orbit coupling, r²SCAN's mean masses were 8% off for the electrons of 12 semiconductors and 13% off for the holes of nine, which were mostly too light."}, "notes": ["A carrier's mass is the harmonic mean over directions.", "The distance to the next band is the least at one k-point, among the states within 0.1 eV of the edge.", "Spin–orbit coupling on its heavy atoms can change the masses markedly.", "Coordinates of k are in the reciprocal axes of the conventional cell."], "caution": "The crystal's structure or ground state is in some doubt; see the notes after the results.", "structure": {"cell": {"a": 6.308, "b": 6.062, "c": 6.247, "beta": 103.94}, "sites": [["Ir", "4e", 0.2237, 0.0234, 0.2417], ["P", "4e", 0.1307, 0.1266, 0.8649], ["Te", "4e", 0.3438, 0.6217, 0.158]], "relaxed_in": "r²SCAN", "starting_structure": "a calculated one from the Alexandria database"}, "values": {"electron_mass_mₑ": 0.7, "electron_masses_by_direction_mₑ": {"along b": 0.56, "at 5° from a": 0.68, "at 5° from the normal to the ab plane": 0.98}, "electron_density_of_states_mass_mₑ": 1.6, "effective_density_of_conduction_states_at_300_K_per_cm3": 4.8e+19, "conduction_bottom_at": "zone-boundary point k = (0.5, 0.5, −0.5)", "distance_to_the_next_conduction_band_eV": 0.0, "hole_mass_mₑ": 0.39, "hole_masses_by_direction_mₑ": {"along a": 0.26, "normal to the ab plane": 0.36, "along b": 0.96}, "hole_density_of_states_mass_mₑ": 0.68, "effective_density_of_valence_states_at_300_K_per_cm3": 1.4e+19, "valence_top_at": "near k = (0.39, 0, −0.39)", "distance_to_the_next_valence_band_eV": 0.5}, "ground_state": {"method": "r²SCAN", "program": "dft", "energy_above_hull_meV_per_atom": 0, "magnetic_order": "none"}, "notes_on_the_results": {"notes": ["Two bands meet at the conduction bottom, to within 5 meV.", "The remaining notes are on the crystal's structure and ground state.", "Without spin–orbit coupling, a narrow gap in r²SCAN of a compound of Sb, Te, Hg or Tl can be too wide as well as too narrow."]}, "run_times": {"this_property": ["r²SCAN single point with band energies, 6 runs (12 atoms, 96 k-points): from 7 s (bands at 54 k-points) to 18 s (bands at 283 k-points) on 16 vCPUs, summing to 78 s.", "r²SCAN single point with band energies (12 atoms, 96 k-points, bands at 2 k-points): 7 s on 4 vCPUs (AMD EPYC).", "BoltzTraP2, band interpolation and Boltzmann transport (12 atoms, 4 bands, 620 irreducible k-points): 23 s on 4 vCPUs (AMD EPYC).", "Together these used 23 vCPU-minutes."]}}